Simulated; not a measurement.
{"formula": "Sr3Al4Ge2", "space_group": "P-62m", "property": "plasma frequency and Fermi velocity", "method": {"name": "r²SCAN", "program": "The DFT code and BoltzTraP2 26.3.1", "known_error": "In our tests on 28 metals, its plasma frequencies missed the measured ones by 13% in the median and were mostly too high, most of all in the magnets Fe and FeSn, at 1.7 and 2.6 times the measured."}, "notes": ["BoltzTraP2 interpolated the bands from 555 irreducible k-points. The sums over the Fermi surface are at 300 K, without spin–orbit coupling. The plasma frequency is Drude's, unscreened. All electrons are taken to have one mean free path λ, which isn't calculated. Correlations that make electrons heavier are left out."], "structure": {"cell": {"a": 7.282, "c": 4.711}, "sites": [["Sr", "3f", 0.4273, 0, 0], ["Al", "1a", 0, 0, 0], ["Al", "3g", 0.7686, 0, 0.5], ["Ge", "2d", "1/3", "2/3", 0.5]], "relaxed_in": "r²SCAN", "starting_structure": "a calculated one from the Alexandria database"}, "values": {"plasma_frequency_eV": 3.46, "rms_fermi_velocity_1e5_m_per_s": 5.51, "resistivity_times_mean_free_path_1e-16_ohm_m2": 24.3, "lowest_plasma_frequency_eV": 2.99, "highest_plasma_frequency_eV": 4.25, "resistivity_times_mean_free_path_along_best_axis_1e-16_ohm_m2": 16.4, "resistivity_times_mean_free_path_along_worst_axis_1e-16_ohm_m2": 32.0}, "ground_state": {"method": "r²SCAN", "program": "dft", "energy_above_hull_meV_per_atom": 94, "magnetic_order": "none"}, "notes_on_the_results": {"notes": ["The plasma frequency is 2.99 eV in the ab plane and 4.25 along c, with a root mean square of 3.46. On their own k-mesh, these sums have 0.36 states per eV and atom at the Fermi level.", "The resistivity times λ is 32.0 × 10⁻¹⁶ Ω m² in the ab plane and 16.4 along c, with a harmonic mean of 24.3."]}, "run_times": {"this_property": ["r²SCAN single point with band energies (9 atoms, 324 k-points, bands at 48 k-points): 19 s on 4 vCPUs (AMD EPYC).", "r²SCAN single point with band energies, 6 runs (9 atoms, 324 k-points): from 8 s (bands at 96 k-points) to 18 s (bands at 555 k-points) on 16 vCPUs (AMD EPYC), summing to 79 s.", "BoltzTraP2, band interpolation and Boltzmann transport, 4 runs (9 atoms, 5 bands): from 8 s (231 irreducible k-points) to 10 s (48 irreducible k-points) on 4 vCPUs (AMD EPYC), summing to 35 s.", "Together these used 25 vCPU-minutes."]}}